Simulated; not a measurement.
{"material": "amorphous Nb₆₇Hf₃₃ oxide", "family": "optical oxide films and glasses", "design": {"base": "Nb", "second": "Hf", "second_percent": 33, "third": null, "third_percent": 0, "fourth": null, "fourth_percent": 0}, "nominal_atomic_percent": {"Hf": 9.9, "Nb": 20.09, "O": 70.01}, "method": "One cell of this glass, which learned potentials quenched from the melt and DFT then relaxed. One cell's values scatter about the glass's. Springs kept the hot anions from pairing. So fast a quench leaves more disorder than a real glass has, and the composition may really crystallise or unmix. VASP then calculated the cells in r²SCAN+rVV10 at one k-point, without spin. A cell counts as relaxed if no force is over 0.15 eV/Å. A learned potential proposes how the ions follow a strain or a field, and directions in which it slides are pinned. That can leave one cell's modulus a fifth too high. The moduli are Voigt's averages, an upper bound. Neighbours are counted within 1.32 times the cation's usual distance to its three nearest anions, and their means are over the cations. The mean bond length averages each kind of bond's median. The formation energy is from the elements' crystals and molecules, whose runs had their own cutoff and k-meshes, with no correction. The electrons' responses are plain r²SCAN's. The spectrum is of independent electrons on a finer mesh, with the empty bands raised by HSE06's shift. Tauc's line is fitted where α is 30,000 to 200,000 per cm, and no gap is given where it ends well below the cells' lowest transitions. The index is at 633 nm, from ε∞ in a finite field, with that spectrum's dispersion.", "check_against_measurements": {"summary": "Against measurements on dense films and bulk glasses of oxides and oxynitrides, this method's mean error, and its root-mean-square error in a change, were: density 1% low and 5% (45 cases); Young's modulus 18% low and 21% (29 cases); index 1% high and 3% (34 cases); dielectric constant κ 3% low and 37% (76 cases); Tauc gap 13% low and 23% (31 cases, and 1 with no value). Over amorphous materials of all sorts, they were 1% high and 2% for 50 bond lengths, and 1% high and 13% for 53 coordination numbers. No formation energy or thermal conductivity was compared.", "properties": {"density": {"bar": "met", "least_change_taken_as_resolved": "12%"}, "Young's modulus": {"bar": "missed, with an error in a change of 21% (23% among films), against a bar of 11% and 64% for predicting no change", "least_change_taken_as_resolved": "26%"}, "refractive index": {"bar": "missed, with an error in a change of 4.1% among films, against a bar of 3.5% and 19% for predicting no change", "least_change_taken_as_resolved": "7%"}, "dielectric constant κ": {"bar": "missed, with an error in a change of 37% (45% among films), against a bar of 15% and 90% for predicting no change", "least_change_taken_as_resolved": "57%"}, "Tauc gap": {"bar": "missed, with an error in a change of 23%, against a bar of 9% and 39% for predicting no change", "least_change_taken_as_resolved": "26%"}, "mean bond length": {"bar": "missed, with an error in a change of 2.7% among films, against a bar of 2% and 22% for predicting no change", "least_change_taken_as_resolved": "4%"}, "mean coordination number": {"bar": "missed, with an error in a change of 13% (15% among films), against a bar of 10% and 69% for predicting no change", "least_change_taken_as_resolved": "17%"}}}, "atoms_in_the_cell": {"Hf": 10, "Nb": 20, "O": 70}, "density_g_per_cm3": 5.593, "youngs_modulus_gpa": 78.881, "mean_coordination": 5.833, "mean_bond_length_angstrom": 2.01, "formation_energy_ev_per_atom": -3.1, "static_dielectric_constant": 18.769, "refractive_index": 2.1, "tauc_gap_ev": 4.395, "bulk_modulus_gpa": 56.188, "shear_modulus_gpa": 31.153, "electronic_dielectric_constant": 4.213, "hse06_gap_between_levels_at_gamma_ev": 4.213, "failures": [], "structure_from_the_learned_potential": {"cubic_cell_side_angstrom": 11.237, "positions_angstrom": {"Hf": [[4.238, 7.173, 1.257], [10.673, 9.977, 3.525], [10.068, 6.246, 4.055], [6.773, 5.554, 3.641], [5.041, 10.612, 2.926], [0.935, 8.118, 9.484], [9.942, 1.41, 1.246], [0.667, 7.727, 1.593], [3.88, 3.321, 7.296], [1.691, 4.734, 2.802]], "Nb": [[11.105, 4.798, 0.109], [6.312, 6.393, 7.067], [0.763, 4.953, 7.857], [3.185, 0.594, 5.808], [7.127, 4.06, 8.979], [4.227, 2.359, 1.268], [3.753, 5.816, 9.381], [7.631, 3.777, 0.803], [0.899, 8.216, 5.962], [3.884, 0.76, 9.675], [1.869, 10.749, 0.897], [6.949, 1.882, 3.698], [8.736, 3.509, 6.169], [7.25, 7.172, 9.976], [0.632, 2.991, 5.214], [3.494, 6.445, 5.555], [9.292, 9.464, 11.064], [7.357, 8.782, 4.734], [5.818, 9.897, 0.008], [5.293, 9.422, 7.481]], "O": [[11.13, 7.898, 3.48], [4.646, 7.747, 6.88], [4.278, 5.307, 7.105], [5.531, 6.224, 5.147], [1.271, 9.786, 2.404], [10.159, 9.119, 1.457], [7.448, 9.414, 10.301], [1.913, 3.639, 6.592], [3.877, 5.651, 11.193], [3.732, 10.338, 6.874], [0.542, 0.733, 0.608], [7.541, 7.476, 6.171], [6.704, 10.266, 1.516], [2.548, 10.912, 10.194], [8.059, 5.026, 2.101], [3.378, 3.614, 2.177], [1.178, 8.896, 7.648], [8.64, 4.913, 4.854], [10.592, 7.163, 5.789], [2.599, 8.013, 4.981], [1.879, 6.275, 6.657], [2.891, 7.408, 9.284], [4.292, 9.314, 1.301], [1.446, 1.213, 5.714], [7.931, 6.023, 8.522], [6.594, 0.077, 4.1], [3.059, 5.272, 4.247], [7.32, 5.228, 10.76], [9.777, 3.458, 0.673], [8.084, 2.125, 2.153], [0.283, 6.706, 11.025], [3.234, 0.54, 1.652], [5.755, 8.887, 3.797], [8.588, 3.226, 8.021], [10.311, 0.575, 2.923], [3.326, 1.449, 8.006], [2.583, 4.433, 8.845], [8.859, 9.741, 4.328], [9.073, 0.092, 0.121], [2.376, 6.734, 2.03], [5.648, 5.835, 9.049], [0.43, 9.872, 5.228], [7.674, 2.83, 10.309], [6.905, 4.568, 6.836], [8.127, 7.22, 3.729], [6.238, 3.622, 3.792], [5.304, 1.435, 2.627], [5.473, 6.307, 2.374], [8.803, 7.479, 10.938], [10.107, 2.41, 5.239], [5.446, 3.186, 8.641], [0.144, 6.566, 8.467], [5.238, 0.519, 11.162], [11.05, 5.766, 2.11], [6.526, 8.089, 8.405], [1.586, 8.879, 0.097], [5.814, 3.378, 0.948], [5.645, 7.786, 11.028], [10.675, 4.245, 6.78], [0.018, 4.252, 9.572], [1.331, 4.083, 0.801], [3.561, 10.98, 4.236], [5.127, 10.388, 9.175], [1.268, 2.824, 3.496], [0.354, 4.893, 4.429], [10.556, 9.365, 9.773], [6.596, 9.909, 6.329], [7.634, 2.167, 5.479], [3.474, 2.289, 10.719], [4.259, 2.134, 5.71]]}}, "structure_relaxed_by_dft": {"cubic_cell_side_angstrom": 11.224, "positions_angstrom": {"Hf": [[4.239, 7.147, 1.233], [10.676, 9.973, 3.519], [10.04, 6.244, 4.05], [6.763, 5.536, 3.641], [5.011, 10.592, 2.907], [0.946, 8.119, 9.467], [9.938, 1.417, 1.256], [0.683, 7.717, 1.605], [3.857, 3.318, 7.267], [1.696, 4.726, 2.803]], "Nb": [[11.087, 4.815, 0.117], [6.311, 6.387, 7.06], [0.746, 4.958, 7.848], [3.17, 0.592, 5.803], [7.099, 4.063, 8.98], [4.234, 2.349, 1.269], [3.744, 5.825, 9.335], [7.633, 3.778, 0.82], [0.876, 8.195, 5.938], [3.882, 0.765, 9.66], [1.869, 10.73, 0.896], [6.945, 1.856, 3.694], [8.703, 3.498, 6.173], [7.26, 7.171, 9.963], [0.608, 2.991, 5.195], [3.488, 6.442, 5.547], [9.295, 9.454, 11.069], [7.332, 8.806, 4.708], [5.82, 9.89, 11.222], [5.287, 9.413, 7.476]], "O": [[11.14, 7.886, 3.508], [4.639, 7.745, 6.861], [4.276, 5.311, 7.118], [5.516, 6.2, 5.141], [1.283, 9.768, 2.411], [10.162, 9.087, 1.475], [7.459, 9.391, 10.288], [1.896, 3.641, 6.582], [3.889, 5.636, 11.147], [3.729, 10.339, 6.895], [0.545, 0.725, 0.601], [7.512, 7.482, 6.155], [6.702, 10.256, 1.509], [2.551, 10.898, 10.177], [8.077, 5.041, 2.105], [3.368, 3.592, 2.184], [1.186, 8.875, 7.623], [8.616, 4.896, 4.849], [10.555, 7.129, 5.795], [2.58, 7.992, 4.956], [1.881, 6.27, 6.66], [2.921, 7.448, 9.293], [4.284, 9.297, 1.277], [1.44, 1.222, 5.696], [7.932, 6.016, 8.494], [6.589, 0.037, 4.084], [3.052, 5.238, 4.262], [7.32, 5.225, 10.75], [9.768, 3.451, 0.678], [8.079, 2.117, 2.149], [0.328, 6.704, 11.003], [3.241, 0.523, 1.664], [5.732, 8.855, 3.759], [8.568, 3.232, 8.029], [10.326, 0.596, 2.935], [3.316, 1.463, 7.988], [2.565, 4.44, 8.834], [8.853, 9.726, 4.291], [9.049, 0.082, 0.158], [2.392, 6.713, 2.032], [5.658, 5.842, 9.037], [0.413, 9.867, 5.243], [7.655, 2.83, 10.311], [6.882, 4.55, 6.824], [8.102, 7.217, 3.733], [6.242, 3.602, 3.768], [5.3, 1.421, 2.643], [5.455, 6.273, 2.364], [8.825, 7.457, 10.928], [10.077, 2.405, 5.219], [5.414, 3.203, 8.643], [0.133, 6.579, 8.452], [5.236, 0.534, 11.161], [11.032, 5.776, 2.099], [6.522, 8.095, 8.4], [1.606, 8.865, 0.11], [5.811, 3.371, 0.961], [5.668, 7.763, 11.024], [10.639, 4.235, 6.772], [0.017, 4.269, 9.561], [1.334, 4.098, 0.788], [3.556, 10.946, 4.243], [5.13, 10.377, 9.183], [1.243, 2.818, 3.469], [0.35, 4.895, 4.416], [10.576, 9.379, 9.788], [6.58, 9.9, 6.31], [7.603, 2.147, 5.493], [3.461, 2.285, 10.711], [4.245, 2.132, 5.683]]}}, "run_times": ["melt and quench on the learned potential PET-MAD-S 1.6 (with VASP's single points, to correct its pressure), 6 runs (97 to 100 atoms): 6,517 to 10,797 s each on 4 vCPUs (AMD EPYC).", "r²SCAN+rVV10 relaxation in VASP, 6 runs (97 to 100 atoms): 353 to 1,200 s each on 16 vCPUs (AMD EPYC, Intel Xeon).", "r²SCAN response to a field in VASP, 4 runs (100 atoms): 1,561 to 3,611 s each on 16 vCPUs (AMD EPYC, Intel Xeon).", "r²SCAN+rVV10 force constants in VASP, 4 runs (100 atoms): 622 to 2,183 s each on 16 vCPUs (AMD EPYC, Intel Xeon).", "r²SCAN+rVV10 elastic constants in VASP, 6 runs (97 to 100 atoms): 813 to 1,777 s each on 16 vCPUs (AMD EPYC, Intel Xeon).", "HSE06 levels in VASP, 4 runs (100 atoms): 175 to 319 s each on 16 vCPUs (AMD EPYC, Intel Xeon).", "r²SCAN optical spectrum in VASP, 4 runs (100 atoms): 702 to 1,197 s each on 16 vCPUs (AMD EPYC, Intel Xeon).", "r²SCAN response to a field in VASP (again, by damped steps, as the Born charges had missed their sum rule) (100 atoms): 8,278 s on 16 vCPUs (AMD EPYC)."]}